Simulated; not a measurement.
{"material": "amorphous HfSrO₃ on GaN", "family": "amorphous insulators on GaN and silicon carbide", "design": {"channel": "GaN", "host": "Sr", "guest": "Hf", "share": 0.5, "nitrogen": 0}, "what": "one periodic stack of amorphous HfSrO₃ and GaN(0001), with two interfaces", "formula": "Ga120Hf21Sr21H18N120O72", "method": "Quenched from the melt with the learned potential PET-MAD, and partly relaxed in r²SCAN with the channel's inner planes held. The barriers use this stack's line-up, HSE06 edges for the channel, and dielectric-dependent PBE0 edges for the vibrating glass. The channel is two mirrored halves, whose backs are capped with hydrogen and face each other across a gap.", "check_against_measurements": {"summary": "Barriers for holes were compared with 18 photoemission values from three groups, mostly of simple oxides on GaN. A change of insulator within one group's values was 0.63 eV off, against 1.03 eV for predicting no change, but among the metal oxides alone it was hardly better than predicting no change. Barriers for electrons failed the same check (1.6 eV off, no better than no change), and oxynitrides, the interface's own dipole and the other properties are unchecked.", "properties": {"barrier for holes": {"bar": "missed, with an error in a change of 0.63 eV, where 0.5 was allowed and predicting no change gives 1.03", "least_change_taken_as_resolved": "0.65 eV"}}, "failed": {"barrier for electrons": "an error in a change of 1.63 eV, against a bar of 0.50 and 1.60 for predicting no change"}}, "known_limit": "Against 12 measured cases on GaN and SiC, ten of this method's conduction edges were within about 0.8 eV, as often high as low. MgO's was about 3 eV too low, and that of an oxide of Al and Ti 1.5 eV too high. So a change in the barrier for electrons between insulators was no better than predicting none.", "caveats": ["By our own rule, a cell is partly crystallised if its cations' strongest Bragg peak is over half a perfect crystal's. Glassy ones have 0.15 to 0.4 of it, and some lie between.", "The hybrid's gaps of these glasses can miss those of real films by about 2 eV either way. Silica's is 9.9 eV against a measured 8.9 (Afanas'ev and Stesmans, 2000), and MgO's barriers on GaN are 2.3 eV for holes and 0.1 for electrons, against a measured 1.2 and 2.8 (Supardan and colleagues, 2019)."], "against_photoemission": "This very pair wasn't compared. In the check's HfO₂ on GaN, the barrier for holes is 0.31 eV above the median of 2 series of measurements (whose values span 1.3 eV). This design may miss by another amount.", "quench_ps": 13.8, "partly_crystallised": false, "strongest_bragg_peak_of_the_cations": 0.417, "barriers_ev": {"electrons": 1.953, "holes": 0.53}, "r2scan_gap_at_one_k_point_ev": 2.15, "largest_force_left_ev_angstrom": 0.364, "structure_from_learned_potential": {"lattice_angstrom": [[9.567, 5.524, 0.0], [-9.567, 5.524, 0.0], [0.0, 0.0, 47.596]], "sites_fractional": [["Ga", 0.9986, 0.5002, 0.5874], ["Ga", 0.1707, 0.8358, 0.581], ["Ga", 0.9989, 1.0, 0.581], ["Ga", 0.1676, 0.3329, 0.5889], ["Ga", 0.3401, 0.6609, 0.5908], ["Ga", 0.3298, 0.1588, 0.5905], ["Ga", 0.5001, 0.4951, 0.5913], ["Ga", 0.6677, 0.8327, 0.5933], ["Ga", 0.4988, 0.9944, 0.5947], ["Ga", 0.6696, 0.3305, 0.5907], ["Ga", 0.8281, 0.6599, 0.5904], ["Ga", 0.8338, 0.1647, 0.59], ["N", 0.1705, 0.6669, 0.5764], ["N", 0.339, 0.999, 0.5751], ["N", 0.1669, 0.1662, 0.575], ["N", 0.3347, 0.4948, 0.5754], ["N", 0.5019, 0.8318, 0.5776], ["N", 0.4987, 0.3272, 0.5773], ["N", 0.6654, 0.6653, 0.5771], ["N", 0.8314, 0.9976, 0.5754], ["N", 0.6645, 0.1602, 0.5774], ["N", 0.8328, 0.499, 0.575], ["N", 0.9985, 0.8303, 0.5761], ["N", 0.0006, 0.3332, 0.5757], ["Ga", 0.168, 0.6645, 0.5342], ["Ga", 0.3378, 0.0029, 0.5342], ["Ga", 0.1693, 0.1691, 0.5339], ["Ga", 0.3345, 0.4998, 0.535], ["Ga", 0.5006, 0.834, 0.5365], ["Ga", 0.5007, 0.3336, 0.536], ["Ga", 0.6653, 0.6667, 0.536], ["Ga", 0.8297, 0.9994, 0.5342], ["Ga", 0.6655, 0.1655, 0.5361], ["Ga", 0.8322, 0.4991, 0.5346], ["Ga", 0.9978, 0.8309, 0.5332], ["Ga", 0.9998, 0.3324, 0.5348], ["N", 0.0, 0.5, 0.5215], ["N", 0.1667, 0.8333, 0.5215], ["N", 0.0, 0.0, 0.5215], ["N", 0.1667, 0.3333, 0.5215], ["N", 0.3333, 0.6667, 0.5215], ["N", 0.3333, 0.1667, 0.5215], ["N", 0.5, 0.5, 0.5215], ["N", 0.6667, 0.8333, 0.5215], ["N", 0.5, 0.0, 0.5215], ["N", 0.6667, 0.3333, 0.5215], ["N", 0.8333, 0.6667, 0.5215], ["N", 0.8333, 0.1667, 0.5215], ["Ga", 0.0, 0.5, 0.4804], ["Ga", 0.1667, 0.8333, 0.4804], ["Ga", 0.0, 0.0, 0.4804], ["Ga", 0.1667, 0.3333, 0.4804], ["Ga", 0.3333, 0.6667, 0.4804], ["Ga", 0.3333, 0.1667, 0.4804], ["Ga", 0.5, 0.5, 0.4804], ["Ga", 0.6667, 0.8333, 0.4804], ["Ga", 0.5, 0.0, 0.4804], ["Ga", 0.6667, 0.3333, 0.4804], ["Ga", 0.8333, 0.6667, 0.4804], ["Ga", 0.8333, 0.1667, 0.4804], ["N", 0.1667, 0.6667, 0.4669], ["N", 0.3333, 1.0, 0.4669], ["N", 0.1667, 0.1667, 0.4669], ["N", 0.3333, 0.5, 0.4669], ["N", 0.5, 0.8333, 0.4669], ["N", 0.5, 0.3333, 0.4669], ["N", 0.6667, 0.6667, 0.4669], ["N", 0.8333, 1.0, 0.4669], ["N", 0.6667, 0.1667, 0.4669], ["N", 0.8333, 0.5, 0.4669], ["N", 0.0, 0.8333, 0.4669], ["N", 1.0, 0.3333, 0.4669], ["Ga", 0.1667, 0.6667, 0.4258], ["Ga", 0.3333, 1.0, 0.4258], ["Ga", 0.1667, 0.1667, 0.4258], ["Ga", 0.3333, 0.5, 0.4258], ["Ga", 0.5, 0.8333, 0.4258], ["Ga", 0.5, 0.3333, 0.4258], ["Ga", 0.6667, 0.6667, 0.4258], ["Ga", 0.8333, 1.0, 0.4258], ["Ga", 0.6667, 0.1667, 0.4258], ["Ga", 0.8333, 0.5, 0.4258], ["Ga", 0.0, 0.8333, 0.4258], ["Ga", 1.0, 0.3333, 0.4258], ["N", 0.0, 0.5, 0.4123], ["N", 0.1667, 0.8333, 0.4123], ["N", 0.0, 0.0, 0.4123], ["N", 0.1667, 0.3333, 0.4123], ["N", 0.3333, 0.6667, 0.4123], ["N", 0.3333, 0.1667, 0.4123], ["N", 0.5, 0.5, 0.4123], ["N", 0.6667, 0.8333, 0.4123], ["N", 0.5, 0.0, 0.4123], ["N", 0.6667, 0.3333, 0.4123], ["N", 0.8333, 0.6667, 0.4123], ["N", 0.8333, 0.1667, 0.4123], ["Ga", 0.0, 0.5, 0.3712], ["Ga", 0.1667, 0.8333, 0.3712], ["Ga", 0.0, 0.0, 0.3712], ["Ga", 0.1667, 0.3333, 0.3712], ["Ga", 0.3333, 0.6667, 0.3712], ["Ga", 0.3333, 0.1667, 0.3712], ["Ga", 0.5, 0.5, 0.3712], ["Ga", 0.6667, 0.8333, 0.3712], ["Ga", 0.5, 0.0, 0.3712], ["Ga", 0.6667, 0.3333, 0.3712], ["Ga", 0.8333, 0.6667, 0.3712], ["Ga", 0.8333, 0.1667, 0.3712], ["N", 0.1667, 0.6667, 0.3578], ["N", 0.3333, 1.0, 0.3578], ["N", 0.1667, 0.1667, 0.3578], ["N", 0.3333, 0.5, 0.3578], ["N", 0.5, 0.8333, 0.3578], ["N", 0.5, 0.3333, 0.3578], ["N", 0.6667, 0.6667, 0.3578], ["N", 0.8333, 1.0, 0.3578], ["N", 0.6667, 0.1667, 0.3578], ["N", 0.8333, 0.5, 0.3578], ["N", 0.0, 0.8333, 0.3578], ["N", 1.0, 0.3333, 0.3578], ["H", 0.3333, 1.0, 0.3363], ["H", 0.1667, 0.1667, 0.3363], ["H", 0.3333, 0.5, 0.3363], ["H", 0.5, 0.8333, 0.3363], ["H", 0.6667, 0.6667, 0.3363], ["H", 0.6667, 0.1667, 0.3363], ["H", 0.8333, 0.5, 0.3363], ["H", 0.0, 0.8333, 0.3363], ["H", 1.0, 0.3333, 0.3363], ["Ga", 0.0035, 0.5064, 0.9995], ["Ga", 0.1602, 0.8344, 0.9997], ["Ga", 0.9935, 0.0094, 0.0023], ["Ga", 0.1625, 0.3346, 0.0003], ["Ga", 0.3324, 0.6727, 0.0005], ["Ga", 0.3237, 0.1623, 0.9966], ["Ga", 0.5083, 0.5094, 0.9969], ["Ga", 0.6649, 0.8424, 0.0015], ["Ga", 0.4992, 0.003, 0.0007], ["Ga", 0.662, 0.3312, 0.9956], ["Ga", 0.8314, 0.6702, 0.0079], ["Ga", 0.8298, 0.1724, 0.0015], ["N", 0.1648, 0.6726, 0.0144], ["N", 0.3297, 0.0016, 0.0125], ["N", 0.1669, 0.1708, 0.0138], ["N", 0.3372, 0.503, 0.0115], ["N", 0.4975, 0.8371, 0.0144], ["N", 0.4963, 0.334, 0.0094], ["N", 0.6652, 0.6725, 0.0143], ["N", 0.8284, 0.006, 0.0153], ["N", 0.6627, 0.1726, 0.0137], ["N", 0.8282, 0.4992, 0.0116], ["N", 0.996, 0.8399, 0.0143], ["N", 0.9979, 0.3385, 0.0143], ["Ga", 0.1667, 0.6675, 0.0547], ["Ga", 0.3331, 0.0007, 0.0539], ["Ga", 0.1682, 0.1681, 0.0546], ["Ga", 0.3342, 0.5003, 0.0536], ["Ga", 0.4992, 0.8339, 0.055], ["Ga", 0.4994, 0.3329, 0.0526], ["Ga", 0.6641, 0.6669, 0.0556], ["Ga", 0.8326, 0.0009, 0.0555], ["Ga", 0.666, 0.1676, 0.0545], ["Ga", 0.8325, 0.4968, 0.0545], ["Ga", 0.0018, 0.8358, 0.0557], ["Ga", 0.0, 0.3339, 0.0548], ["N", 0.0, 0.5, 0.068], ["N", 0.1667, 0.8333, 0.068], ["N", 0.0, 0.0, 0.068], ["N", 0.1667, 0.3333, 0.068], ["N", 0.3333, 0.6667, 0.068], ["N", 0.3333, 0.1667, 0.068], ["N", 0.5, 0.5, 0.068], ["N", 0.6667, 0.8333, 0.068], ["N", 0.5, 0.0, 0.068], ["N", 0.6667, 0.3333, 0.068], ["N", 0.8333, 0.6667, 0.068], ["N", 0.8333, 0.1667, 0.068], ["Ga", 0.0, 0.5, 0.1091], ["Ga", 0.1667, 0.8333, 0.1091], ["Ga", 0.0, 0.0, 0.1091], ["Ga", 0.1667, 0.3333, 0.1091], ["Ga", 0.3333, 0.6667, 0.1091], ["Ga", 0.3333, 0.1667, 0.1091], ["Ga", 0.5, 0.5, 0.1091], ["Ga", 0.6667, 0.8333, 0.1091], ["Ga", 0.5, 0.0, 0.1091], ["Ga", 0.6667, 0.3333, 0.1091], ["Ga", 0.8333, 0.6667, 0.1091], ["Ga", 0.8333, 0.1667, 0.1091], ["N", 0.1667, 0.6667, 0.1226], ["N", 0.3333, 1.0, 0.1226], ["N", 0.1667, 0.1667, 0.1226], ["N", 0.3333, 0.5, 0.1226], ["N", 0.5, 0.8333, 0.1226], ["N", 0.5, 0.3333, 0.1226], ["N", 0.6667, 0.6667, 0.1226], ["N", 0.8333, 1.0, 0.1226], ["N", 0.6667, 0.1667, 0.1226], ["N", 0.8333, 0.5, 0.1226], ["N", 0.0, 0.8333, 0.1226], ["N", 1.0, 0.3333, 0.1226], ["Ga", 0.1667, 0.6667, 0.1637], ["Ga", 0.3333, 1.0, 0.1637], ["Ga", 0.1667, 0.1667, 0.1637], ["Ga", 0.3333, 0.5, 0.1637], ["Ga", 0.5, 0.8333, 0.1637], ["Ga", 0.5, 0.3333, 0.1637], ["Ga", 0.6667, 0.6667, 0.1637], ["Ga", 0.8333, 1.0, 0.1637], ["Ga", 0.6667, 0.1667, 0.1637], ["Ga", 0.8333, 0.5, 0.1637], ["Ga", 0.0, 0.8333, 0.1637], ["Ga", 1.0, 0.3333, 0.1637], ["N", 0.0, 0.5, 0.1771], ["N", 0.1667, 0.8333, 0.1771], ["N", 0.0, 0.0, 0.1771], ["N", 0.1667, 0.3333, 0.1771], ["N", 0.3333, 0.6667, 0.1771], ["N", 0.3333, 0.1667, 0.1771], ["N", 0.5, 0.5, 0.1771], ["N", 0.6667, 0.8333, 0.1771], ["N", 0.5, 0.0, 0.1771], ["N", 0.6667, 0.3333, 0.1771], ["N", 0.8333, 0.6667, 0.1771], ["N", 0.8333, 0.1667, 0.1771], ["Ga", 0.0, 0.5, 0.2183], ["Ga", 0.1667, 0.8333, 0.2183], ["Ga", 0.0, 0.0, 0.2183], ["Ga", 0.1667, 0.3333, 0.2183], ["Ga", 0.3333, 0.6667, 0.2183], ["Ga", 0.3333, 0.1667, 0.2183], ["Ga", 0.5, 0.5, 0.2183], ["Ga", 0.6667, 0.8333, 0.2183], ["Ga", 0.5, 0.0, 0.2183], ["Ga", 0.6667, 0.3333, 0.2183], ["Ga", 0.8333, 0.6667, 0.2183], ["Ga", 0.8333, 0.1667, 0.2183], ["N", 0.1667, 0.6667, 0.2317], ["N", 0.3333, 1.0, 0.2317], ["N", 0.1667, 0.1667, 0.2317], ["N", 0.3333, 0.5, 0.2317], ["N", 0.5, 0.8333, 0.2317], ["N", 0.5, 0.3333, 0.2317], ["N", 0.6667, 0.6667, 0.2317], ["N", 0.8333, 1.0, 0.2317], ["N", 0.6667, 0.1667, 0.2317], ["N", 0.8333, 0.5, 0.2317], ["N", 0.0, 0.8333, 0.2317], ["N", 1.0, 0.3333, 0.2317], ["H", 0.3333, 1.0, 0.2531], ["H", 0.1667, 0.1667, 0.2531], ["H", 0.3333, 0.5, 0.2531], ["H", 0.5, 0.8333, 0.2531], ["H", 0.6667, 0.6667, 0.2531], ["H", 0.6667, 0.1667, 0.2531], ["H", 0.8333, 0.5, 0.2531], ["H", 0.0, 0.8333, 0.2531], ["H", 1.0, 0.3333, 0.2531], ["O", 0.282, 0.1051, 0.6262], ["O", 0.2711, 0.4924, 0.7326], ["O", 0.0071, 0.6733, 0.6744], ["O", 0.699, 0.8589, 0.6304], ["O", 0.878, 0.8331, 0.9279], ["O", 0.6833, 0.3382, 0.889], ["Sr", 0.4258, 0.8586, 0.8074], ["Hf", 0.6508, 0.1455, 0.9357], ["O", 0.8645, 0.3452, 0.6764], ["Sr", 0.4806, 0.2338, 0.657], ["O", 0.2182, 0.8957, 0.7424], ["O", 0.664, 0.8479, 0.9635], ["Hf", 0.9665, 0.1865, 0.9358], ["O", 0.097, 0.9579, 0.6946], ["O", 0.1281, 0.8473, 0.9623], ["O", 0.6844, 0.4705, 0.6799], ["O", 0.323, 0.2713, 0.7771], ["Hf", 0.6537, 0.4801, 0.8659], ["O", 0.0082, 0.3018, 0.8263], ["Sr", 0.6563, 0.9374, 0.8751], ["Sr", 0.1129, 0.1742, 0.8567], ["O", 0.9979, 0.3209, 0.7658], ["O", 0.8998, 0.7924, 0.7286], ["Hf", 0.1804, 0.5145, 0.9396], ["Sr", 0.2115, 0.7872, 0.8663], ["Hf", 0.8248, 0.6336, 0.7593], ["O", 0.1254, 0.8965, 0.903], ["Sr", 0.0387, 0.3256, 0.7158], ["O", 0.8642, 0.171, 0.6279], ["O", 0.5341, 0.3105, 0.8404], ["Hf", 0.972, 0.0062, 0.7204], ["O", 0.1269, 0.3312, 0.9624], ["O", 0.4899, 0.4863, 0.6298], ["O", 0.1152, 0.1695, 0.741], ["O", 0.5628, 0.7385, 0.9044], ["O", 0.8527, 0.4953, 0.7891], ["O", 0.4887, 0.0471, 0.769], ["O", 0.4596, 0.6234, 0.683], ["O", 0.1609, 0.6758, 0.8112], ["Sr", 0.2401, 0.7548, 0.6517], ["Sr", 0.1359, 0.5802, 0.7648], ["Hf", 0.4225, 0.969, 0.7321], ["O", 0.7465, 0.5983, 0.8322], ["O", 0.3674, 0.6863, 0.8507], ["O", 0.0028, 0.506, 0.6267], ["Sr", 0.3192, 0.8604, 0.934], ["O", 0.2591, 0.4669, 0.8], ["Hf", 0.3723, 0.5765, 0.8865], ["O", 0.3687, 0.9976, 0.8408], ["O", 0.8174, 0.999, 0.7436], ["O", 0.9868, 0.0436, 0.9646], ["O", 0.3109, 0.3049, 0.6763], ["O", 0.4921, 0.1368, 0.7077], ["Hf", 0.9502, 0.6335, 0.8201], ["Sr", 0.8527, 0.8794, 0.8129], ["O", 0.8124, 0.1729, 0.963], ["Sr", 0.792, 0.2229, 0.7965], ["Hf", 0.0683, 0.7757, 0.7113], ["O", 0.6788, 0.1325, 0.8456], ["Hf", 0.1373, 0.2688, 0.7826], ["O", 0.9691, 0.7727, 0.7889], ["Sr", 0.1066, 0.0959, 0.6547], ["O", 0.0001, 0.3687, 0.9177], ["O", 0.1589, 0.4646, 0.6738], ["O", 0.3208, 0.6785, 0.9628], ["O", 0.2874, 0.1373, 0.9576], ["Hf", 0.1663, 0.503, 0.8324], ["O", 0.5132, 0.0136, 0.9618], ["Sr", 0.4328, 0.3407, 0.9292], ["O", 0.3214, 0.4701, 0.9231], ["Sr", 0.6825, 0.022, 0.6616], ["O", 0.8356, 0.6531, 0.6283], ["O", 0.0134, 0.8036, 0.8484], ["O", 0.687, 0.7143, 0.7721], ["Sr", 0.7187, 0.3514, 0.7185], ["O", 0.0013, 0.5332, 0.8514], ["O", 0.325, 0.6268, 0.6281], ["Hf", 0.9995, 0.3505, 0.6474], ["O", 0.8741, 0.9488, 0.8647], ["O", 0.9535, 0.5899, 0.7342], ["O", 0.6706, 0.9433, 0.7964], ["O", 0.6961, 0.3453, 0.6284], ["O", 0.7838, 0.1086, 0.911], ["Sr", 0.6774, 0.6806, 0.6603], ["O", 0.4144, 0.7558, 0.7579], ["Hf", 0.0976, 0.9866, 0.9397], ["Sr", 0.8623, 0.5092, 0.9278], ["O", 0.6381, 0.4657, 0.7498], ["O", 0.4778, 0.9823, 0.6327], ["O", 0.159, 0.3228, 0.628], ["O", 0.2653, 0.7613, 0.7036], ["O", 0.5052, 0.0565, 0.9018], ["Hf", 0.3796, 0.677, 0.715], ["O", 0.6629, 0.3182, 0.955], ["O", 0.2435, 0.6504, 0.9056], ["O", 0.9353, 0.099, 0.6882], ["O", 0.5539, 0.8872, 0.7167], ["O", 0.5831, 0.548, 0.9591], ["Hf", 0.6709, 0.7284, 0.9362], ["O", 0.0739, 0.0994, 0.8065], ["O", 0.2052, 0.4177, 0.8663], ["O", 0.4872, 0.4756, 0.8805], ["O", 0.0243, 0.5324, 0.9619], ["Hf", 0.5274, 0.1498, 0.8611], ["Sr", 0.2314, 0.0183, 0.7871], ["Hf", 0.6399, 0.8575, 0.7592], ["O", 0.7931, 0.63, 0.893], ["Hf", 0.3302, 0.4694, 0.6548], ["O", 0.0801, 0.125, 0.9117], ["Sr", 0.376, 0.3269, 0.727], ["Hf", 0.8368, 0.5075, 0.6542], ["Sr", 0.8905, 0.3068, 0.8719], ["Sr", 0.5219, 0.4628, 0.7967], ["Hf", 0.9339, 0.8296, 0.8843]]}, "structure_after_r2scan": {"lattice_angstrom": [[9.567, 5.524, 0.0], [-9.567, 5.524, 0.0], [0.0, 0.0, 47.596]], "sites_fractional": [["Ga", 0.0017, 0.5, 0.588], ["Ga", 0.1732, 0.8362, 0.582], ["Ga", 0.0007, 0.9996, 0.5818], ["Ga", 0.1709, 0.3316, 0.589], ["Ga", 0.3423, 0.6592, 0.5914], ["Ga", 0.3332, 0.1579, 0.5907], ["Ga", 0.5035, 0.4948, 0.5914], ["Ga", 0.6701, 0.8311, 0.5935], ["Ga", 0.5024, 0.9943, 0.5947], ["Ga", 0.674, 0.3316, 0.5913], ["Ga", 0.8318, 0.6597, 0.5915], ["Ga", 0.8364, 0.1641, 0.5902], ["N", 0.173, 0.6669, 0.5767], ["N", 0.3418, 0.998, 0.5751], ["N", 0.1696, 0.1648, 0.5751], ["N", 0.3376, 0.4942, 0.5756], ["N", 0.5038, 0.8303, 0.5778], ["N", 0.5022, 0.3269, 0.5774], ["N", 0.6693, 0.6646, 0.5773], ["N", 0.8332, 0.9971, 0.5755], ["N", 0.6678, 0.161, 0.5775], ["N", 0.8366, 0.4998, 0.5754], ["N", 0.0006, 0.8301, 0.5763], ["N", 0.0036, 0.3331, 0.5759], ["Ga", 0.1682, 0.6646, 0.5347], ["Ga", 0.3379, 0.0025, 0.5345], ["Ga", 0.1693, 0.169, 0.5342], ["Ga", 0.3348, 0.4998, 0.5353], ["Ga", 0.5008, 0.8339, 0.5368], ["Ga", 0.5011, 0.3335, 0.5363], ["Ga", 0.6661, 0.6666, 0.5363], ["Ga", 0.83, 0.9993, 0.5346], ["Ga", 0.6658, 0.1656, 0.5364], ["Ga", 0.8325, 0.4993, 0.5351], ["Ga", 0.9979, 0.8307, 0.5337], ["Ga", 0.0001, 0.3325, 0.5351], ["N", 0.0, 0.5, 0.5215], ["N", 0.1667, 0.8333, 0.5215], ["N", 0.0, 0.0, 0.5215], ["N", 0.1667, 0.3333, 0.5215], ["N", 0.3333, 0.6667, 0.5215], ["N", 0.3333, 0.1667, 0.5215], ["N", 0.5, 0.5, 0.5215], ["N", 0.6667, 0.8333, 0.5215], ["N", 0.5, 0.0, 0.5215], ["N", 0.6667, 0.3333, 0.5215], ["N", 0.8333, 0.6667, 0.5215], ["N", 0.8333, 0.1667, 0.5215], ["Ga", 0.0, 0.5, 0.4804], ["Ga", 0.1667, 0.8333, 0.4804], ["Ga", 0.0, 0.0, 0.4804], ["Ga", 0.1667, 0.3333, 0.4804], ["Ga", 0.3333, 0.6667, 0.4804], ["Ga", 0.3333, 0.1667, 0.4804], ["Ga", 0.5, 0.5, 0.4804], ["Ga", 0.6667, 0.8333, 0.4804], ["Ga", 0.5, 0.0, 0.4804], ["Ga", 0.6667, 0.3333, 0.4804], ["Ga", 0.8333, 0.6667, 0.4804], ["Ga", 0.8333, 0.1667, 0.4804], ["N", 0.1667, 0.6667, 0.4669], ["N", 0.3333, 1.0, 0.4669], ["N", 0.1667, 0.1667, 0.4669], ["N", 0.3333, 0.5, 0.4669], ["N", 0.5, 0.8333, 0.4669], ["N", 0.5, 0.3333, 0.4669], ["N", 0.6667, 0.6667, 0.4669], ["N", 0.8333, 1.0, 0.4669], ["N", 0.6667, 0.1667, 0.4669], ["N", 0.8333, 0.5, 0.4669], ["N", 0.0, 0.8333, 0.4669], ["N", 1.0, 0.3333, 0.4669], ["Ga", 0.1667, 0.6667, 0.4258], ["Ga", 0.3333, 1.0, 0.4258], ["Ga", 0.1667, 0.1667, 0.4258], ["Ga", 0.3333, 0.5, 0.4258], ["Ga", 0.5, 0.8333, 0.4258], ["Ga", 0.5, 0.3333, 0.4258], ["Ga", 0.6667, 0.6667, 0.4258], ["Ga", 0.8333, 1.0, 0.4258], ["Ga", 0.6667, 0.1667, 0.4258], ["Ga", 0.8333, 0.5, 0.4258], ["Ga", 0.0, 0.8333, 0.4258], ["Ga", 1.0, 0.3333, 0.4258], ["N", 0.0, 0.5, 0.4123], ["N", 0.1667, 0.8333, 0.4123], ["N", 0.0, 0.0, 0.4123], ["N", 0.1667, 0.3333, 0.4123], ["N", 0.3333, 0.6667, 0.4123], ["N", 0.3333, 0.1667, 0.4123], ["N", 0.5, 0.5, 0.4123], ["N", 0.6667, 0.8333, 0.4123], ["N", 0.5, 0.0, 0.4123], ["N", 0.6667, 0.3333, 0.4123], ["N", 0.8333, 0.6667, 0.4123], ["N", 0.8333, 0.1667, 0.4123], ["Ga", 0.0, 0.5, 0.3712], ["Ga", 0.1667, 0.8333, 0.3712], ["Ga", 0.0, 0.0, 0.3712], ["Ga", 0.1667, 0.3333, 0.3712], ["Ga", 0.3333, 0.6667, 0.3712], ["Ga", 0.3333, 0.1667, 0.3712], ["Ga", 0.5, 0.5, 0.3712], ["Ga", 0.6667, 0.8333, 0.3712], ["Ga", 0.5, 0.0, 0.3712], ["Ga", 0.6667, 0.3333, 0.3712], ["Ga", 0.8333, 0.6667, 0.3712], ["Ga", 0.8333, 0.1667, 0.3712], ["N", 0.1667, 0.6667, 0.3578], ["N", 0.3333, 1.0, 0.3578], ["N", 0.1667, 0.1667, 0.3578], ["N", 0.3333, 0.5, 0.3578], ["N", 0.5, 0.8333, 0.3578], ["N", 0.5, 0.3333, 0.3578], ["N", 0.6667, 0.6667, 0.3578], ["N", 0.8333, 1.0, 0.3578], ["N", 0.6667, 0.1667, 0.3578], ["N", 0.8333, 0.5, 0.3578], ["N", 0.0, 0.8333, 0.3578], ["N", 1.0, 0.3333, 0.3578], ["H", 0.3333, 1.0, 0.3363], ["H", 0.1667, 0.1667, 0.3363], ["H", 0.3333, 0.5, 0.3363], ["H", 0.5, 0.8333, 0.3363], ["H", 0.6667, 0.6667, 0.3363], ["H", 0.6667, 0.1667, 0.3363], ["H", 0.8333, 0.5, 0.3363], ["H", 0.0, 0.8333, 0.3363], ["H", 1.0, 0.3333, 0.3363], ["Ga", 0.0044, 0.5023, 0.9982], ["Ga", 0.1601, 0.8315, 0.9996], ["Ga", 0.9916, 0.0048, 0.0015], ["Ga", 0.1603, 0.3299, 0.9997], ["Ga", 0.3316, 0.6681, 0.0], ["Ga", 0.3235, 0.1605, 0.9974], ["Ga", 0.5061, 0.507, 0.9977], ["Ga", 0.665, 0.8407, 0.0009], ["Ga", 0.4999, 0.0029, 0.9992], ["Ga", 0.6605, 0.3293, 0.9963], ["Ga", 0.8298, 0.67, 0.0079], ["Ga", 0.8283, 0.1714, 0.0002], ["N", 0.1641, 0.6688, 0.0139], ["N", 0.3297, 0.9992, 0.0123], ["N", 0.1643, 0.1665, 0.0137], ["N", 0.3342, 0.4986, 0.0119], ["N", 0.4966, 0.836, 0.0137], ["N", 0.4951, 0.3322, 0.0104], ["N", 0.6637, 0.6713, 0.0147], ["N", 0.8284, 0.0058, 0.0147], ["N", 0.6623, 0.1704, 0.0136], ["N", 0.8299, 0.4998, 0.0111], ["N", 0.9965, 0.8381, 0.0144], ["N", 0.997, 0.3355, 0.0139], ["Ga", 0.1665, 0.667, 0.0543], ["Ga", 0.3334, 0.0003, 0.0536], ["Ga", 0.1675, 0.1676, 0.0543], ["Ga", 0.3334, 0.4995, 0.0535], ["Ga", 0.4991, 0.8341, 0.0544], ["Ga", 0.4989, 0.3325, 0.0528], ["Ga", 0.6639, 0.6671, 0.0556], ["Ga", 0.8327, 0.0013, 0.055], ["Ga", 0.666, 0.1669, 0.0542], ["Ga", 0.833, 0.497, 0.0542], ["Ga", 0.0019, 0.8359, 0.0555], ["Ga", 0.9997, 0.3334, 0.0543], ["N", 0.0, 0.5, 0.068], ["N", 0.1667, 0.8333, 0.068], ["N", 0.0, 0.0, 0.068], ["N", 0.1667, 0.3333, 0.068], ["N", 0.3333, 0.6667, 0.068], ["N", 0.3333, 0.1667, 0.068], ["N", 0.5, 0.5, 0.068], ["N", 0.6667, 0.8333, 0.068], ["N", 0.5, 0.0, 0.068], ["N", 0.6667, 0.3333, 0.068], ["N", 0.8333, 0.6667, 0.068], ["N", 0.8333, 0.1667, 0.068], ["Ga", 0.0, 0.5, 0.1091], ["Ga", 0.1667, 0.8333, 0.1091], ["Ga", 0.0, 0.0, 0.1091], ["Ga", 0.1667, 0.3333, 0.1091], ["Ga", 0.3333, 0.6667, 0.1091], ["Ga", 0.3333, 0.1667, 0.1091], ["Ga", 0.5, 0.5, 0.1091], ["Ga", 0.6667, 0.8333, 0.1091], ["Ga", 0.5, 0.0, 0.1091], ["Ga", 0.6667, 0.3333, 0.1091], ["Ga", 0.8333, 0.6667, 0.1091], ["Ga", 0.8333, 0.1667, 0.1091], ["N", 0.1667, 0.6667, 0.1226], ["N", 0.3333, 1.0, 0.1226], ["N", 0.1667, 0.1667, 0.1226], ["N", 0.3333, 0.5, 0.1226], ["N", 0.5, 0.8333, 0.1226], ["N", 0.5, 0.3333, 0.1226], ["N", 0.6667, 0.6667, 0.1226], ["N", 0.8333, 1.0, 0.1226], ["N", 0.6667, 0.1667, 0.1226], ["N", 0.8333, 0.5, 0.1226], ["N", 0.0, 0.8333, 0.1226], ["N", 1.0, 0.3333, 0.1226], ["Ga", 0.1667, 0.6667, 0.1637], ["Ga", 0.3333, 1.0, 0.1637], ["Ga", 0.1667, 0.1667, 0.1637], ["Ga", 0.3333, 0.5, 0.1637], ["Ga", 0.5, 0.8333, 0.1637], ["Ga", 0.5, 0.3333, 0.1637], ["Ga", 0.6667, 0.6667, 0.1637], ["Ga", 0.8333, 1.0, 0.1637], ["Ga", 0.6667, 0.1667, 0.1637], ["Ga", 0.8333, 0.5, 0.1637], ["Ga", 0.0, 0.8333, 0.1637], ["Ga", 1.0, 0.3333, 0.1637], ["N", 0.0, 0.5, 0.1771], ["N", 0.1667, 0.8333, 0.1771], ["N", 0.0, 0.0, 0.1771], ["N", 0.1667, 0.3333, 0.1771], ["N", 0.3333, 0.6667, 0.1771], ["N", 0.3333, 0.1667, 0.1771], ["N", 0.5, 0.5, 0.1771], ["N", 0.6667, 0.8333, 0.1771], ["N", 0.5, 0.0, 0.1771], ["N", 0.6667, 0.3333, 0.1771], ["N", 0.8333, 0.6667, 0.1771], ["N", 0.8333, 0.1667, 0.1771], ["Ga", 0.0, 0.5, 0.2183], ["Ga", 0.1667, 0.8333, 0.2183], ["Ga", 0.0, 0.0, 0.2183], ["Ga", 0.1667, 0.3333, 0.2183], ["Ga", 0.3333, 0.6667, 0.2183], ["Ga", 0.3333, 0.1667, 0.2183], ["Ga", 0.5, 0.5, 0.2183], ["Ga", 0.6667, 0.8333, 0.2183], ["Ga", 0.5, 0.0, 0.2183], ["Ga", 0.6667, 0.3333, 0.2183], ["Ga", 0.8333, 0.6667, 0.2183], ["Ga", 0.8333, 0.1667, 0.2183], ["N", 0.1667, 0.6667, 0.2317], ["N", 0.3333, 1.0, 0.2317], ["N", 0.1667, 0.1667, 0.2317], ["N", 0.3333, 0.5, 0.2317], ["N", 0.5, 0.8333, 0.2317], ["N", 0.5, 0.3333, 0.2317], ["N", 0.6667, 0.6667, 0.2317], ["N", 0.8333, 1.0, 0.2317], ["N", 0.6667, 0.1667, 0.2317], ["N", 0.8333, 0.5, 0.2317], ["N", 0.0, 0.8333, 0.2317], ["N", 1.0, 0.3333, 0.2317], ["H", 0.3333, 1.0, 0.2531], ["H", 0.1667, 0.1667, 0.2531], ["H", 0.3333, 0.5, 0.2531], ["H", 0.5, 0.8333, 0.2531], ["H", 0.6667, 0.6667, 0.2531], ["H", 0.6667, 0.1667, 0.2531], ["H", 0.8333, 0.5, 0.2531], ["H", 0.0, 0.8333, 0.2531], ["H", 1.0, 0.3333, 0.2531], ["O", 0.2889, 0.0993, 0.6261], ["O", 0.2797, 0.4799, 0.7334], ["O", 0.0224, 0.6714, 0.6765], ["O", 0.7015, 0.8525, 0.6305], ["O", 0.8411, 0.7774, 0.9251], ["O", 0.6599, 0.3258, 0.8973], ["Sr", 0.4295, 0.8481, 0.8076], ["Hf", 0.6474, 0.1563, 0.9332], ["O", 0.8747, 0.342, 0.6763], ["Sr", 0.4938, 0.2275, 0.6571], ["O", 0.2498, 0.8967, 0.7458], ["O", 0.6699, 0.844, 0.9632], ["Hf", 0.9538, 0.1651, 0.9347], ["O", 0.1158, 0.9558, 0.697], ["O", 0.1241, 0.831, 0.9619], ["O", 0.6984, 0.4701, 0.6809], ["O", 0.3348, 0.2562, 0.7779], ["Hf", 0.6689, 0.4869, 0.8706], ["O", 0.0058, 0.3024, 0.8346], ["Sr", 0.6578, 0.9381, 0.8715], ["Sr", 0.0968, 0.1693, 0.858], ["O", 0.0062, 0.3107, 0.7665], ["O", 0.9163, 0.7885, 0.73], ["Hf", 0.1782, 0.493, 0.938], ["Sr", 0.2218, 0.7868, 0.8665], ["Hf", 0.8342, 0.6302, 0.7601], ["O", 0.1299, 0.8857, 0.9046], ["Sr", 0.044, 0.3159, 0.716], ["O", 0.8693, 0.1675, 0.6279], ["O", 0.5185, 0.3212, 0.8487], ["Hf", 0.9791, 0.9964, 0.7213], ["O", 0.1215, 0.3108, 0.9619], ["O", 0.4993, 0.4865, 0.6297], ["O", 0.1282, 0.166, 0.7398], ["O", 0.5383, 0.7704, 0.9082], ["O", 0.8566, 0.4903, 0.7914], ["O", 0.5727, 0.038, 0.7644], ["O", 0.4661, 0.6121, 0.6834], ["O", 0.1739, 0.674, 0.8109], ["Sr", 0.256, 0.7568, 0.6534], ["Sr", 0.1475, 0.5693, 0.7657], ["Hf", 0.4496, 0.9635, 0.7315], ["O", 0.7557, 0.5935, 0.8352], ["O", 0.3923, 0.7059, 0.8525], ["O", 0.0128, 0.5057, 0.6271], ["Sr", 0.3318, 0.8441, 0.9328], ["O", 0.2522, 0.4525, 0.7997], ["Hf", 0.3856, 0.5899, 0.8873], ["O", 0.3733, 0.0017, 0.8384], ["O", 0.8356, 0.9958, 0.7473], ["O", 0.9785, 0.0169, 0.9633], ["O", 0.3254, 0.2994, 0.6759], ["O", 0.5097, 0.1298, 0.7073], ["Hf", 0.963, 0.6311, 0.8212], ["Sr", 0.8538, 0.8634, 0.8147], ["O", 0.8095, 0.1726, 0.9619], ["Sr", 0.8011, 0.2042, 0.7969], ["Hf", 0.0887, 0.7742, 0.7136], ["O", 0.6796, 0.153, 0.8474], ["Hf", 0.1519, 0.2597, 0.7803], ["O", 0.9786, 0.7675, 0.7897], ["Sr", 0.1216, 0.0929, 0.6568], ["O", 0.0235, 0.3425, 0.9136], ["O", 0.1646, 0.4488, 0.6742], ["O", 0.3197, 0.6594, 0.9623], ["O", 0.2881, 0.1337, 0.9583], ["Hf", 0.1746, 0.4935, 0.8338], ["O", 0.5134, 0.0206, 0.9606], ["Sr", 0.4488, 0.3387, 0.9297], ["O", 0.3322, 0.4654, 0.9225], ["Sr", 0.6925, 0.0178, 0.6623], ["O", 0.8494, 0.6562, 0.6293], ["O", 0.0325, 0.8145, 0.8471], ["O", 0.6988, 0.7133, 0.7725], ["Sr", 0.734, 0.347, 0.7195], ["O", 0.0296, 0.5453, 0.8519], ["O", 0.3295, 0.6223, 0.6286], ["Hf", 0.0079, 0.3474, 0.6471], ["O", 0.862, 0.9188, 0.8658], ["O", 0.9684, 0.5878, 0.736], ["O", 0.6774, 0.926, 0.8024], ["O", 0.7073, 0.3493, 0.6287], ["O", 0.7761, 0.1108, 0.91], ["Sr", 0.687, 0.6795, 0.6616], ["O", 0.4276, 0.7446, 0.7588], ["Hf", 0.1103, 0.9841, 0.94], ["Sr", 0.8582, 0.556, 0.9372], ["O", 0.6496, 0.4573, 0.7509], ["O", 0.4865, 0.9836, 0.6328], ["O", 0.1661, 0.317, 0.6278], ["O", 0.2815, 0.7548, 0.7054], ["O", 0.4908, 0.0482, 0.901], ["Hf", 0.3941, 0.6666, 0.7167], ["O", 0.6601, 0.3222, 0.9569], ["O", 0.2372, 0.6314, 0.9044], ["O", 0.9361, 0.0806, 0.6887], ["O", 0.5694, 0.8751, 0.716], ["O", 0.5761, 0.5432, 0.9603], ["Hf", 0.6409, 0.7139, 0.9344], ["O", 0.0722, 0.0993, 0.8068], ["O", 0.2605, 0.4247, 0.8624], ["O", 0.5639, 0.5522, 0.8927], ["O", 0.0199, 0.5102, 0.9603], ["Hf", 0.5163, 0.1477, 0.8625], ["Sr", 0.2156, 0.9939, 0.7917], ["Hf", 0.6511, 0.8646, 0.7622], ["O", 0.8618, 0.605, 0.8881], ["Hf", 0.3391, 0.4628, 0.6551], ["O", 0.0616, 0.0919, 0.911], ["Sr", 0.3867, 0.3133, 0.7267], ["Hf", 0.8514, 0.5099, 0.6555], ["Sr", 0.8828, 0.3341, 0.8752], ["Sr", 0.5371, 0.45, 0.7976], ["Hf", 0.9428, 0.8143, 0.8842]]}, "definitions": "The barrier for holes is the channel's valence edge less the insulator's, and that for electrons is the insulator's conduction edge less the channel's. By our own rule, the glass's valence edge passes over one filled level for every 20 anions, which in oxides usually puts it 0.2 to 0.7 eV under the highest, and with nitrogen can put it further. Its conduction edge passes over up to as many empty levels that are spread over fewer than ten atoms.", "run_times": ["r²SCAN and HSE06 on the channel's crystal (4 atoms): 11 s on 16 vCPUs (Intel Xeon).", "melt, quench and vibrations of the glass with PET-MAD, 6 runs (100 atoms): 870 to 2,480 s each on 4 vCPUs (AMD EPYC, Intel Xeon).", "r²SCAN relaxation of the glass in the DFT code, 6 runs (100 atoms): 321 to 1,198 s each on 16 vCPUs (AMD EPYC, Intel Xeon).", "levels of the glass in the DFT code, once with HSE06 and twice with dielectric-dependent PBE0, 6 runs (100 atoms): 383 to 1,085 s each on 16 vCPUs (AMD EPYC, Intel Xeon).", "melt and quench of the insulator on the channel with PET-MAD, 10 runs (282 atoms): 1,141 to 1,370 s each on 16 vCPUs (AMD EPYC).", "r²SCAN relaxation of the stack in the DFT code, 10 runs (372 atoms): 499 to 1,784 s each on 16 vCPUs (Intel Xeon)."]}